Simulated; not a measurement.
{"formula": "HfAu4Zn2", "space_group": "R-3m", "property": "Mössbauer parameters", "of": {"nucleus": "197Au"}, "method": {"name": "r²SCAN", "program": "dft", "known_error": "Those of linear gold(I) were 11 to 38% too small, and those of square-planar gold(III) up to 1.9 mm/s off, most of all where the measured one is near zero."}, "notes": ["Spin–orbit coupling is left out, which can move the gradients at and beside Hf and Au. In our tests it moved some heavy elements' by next to nothing, and Bi's in Bi₂Se₃ by over half.", "The line was fitted to shifts from −1.47 to +2.45 mm/s, so one outside that range may be further off."], "structure": {"cell": {"a": 4.488, "c": 21.285}, "sites": [["Hf", "3a", 0, 0, 0], ["Au", "6c", 0, 0, 0.1317], ["Au", "6c", 0, 0, 0.3955], ["Zn", "6c", 0, 0, 0.2568]], "relaxed_in": "r²SCAN", "starting_structure": "a calculated one from the Alexandria database"}, "values": {"sites": {"Au1": {"isomer_shift_mm_per_s": null, "quadrupole_splitting_mm_per_s": 1.02, "Vzz_1e21_V_per_m2": 9.6, "asymmetry": 0, "Vzz_axis": "along c (along its bonds to Hf and Zn)"}, "Au2": {"isomer_shift_mm_per_s": null, "quadrupole_splitting_mm_per_s": 1.73, "Vzz_1e21_V_per_m2": 16.3, "asymmetry": 0, "Vzz_axis": "along c"}}}, "ground_state": {"method": "r²SCAN", "program": "dft", "energy_above_hull_meV_per_atom": 103, "magnetic_order": "none"}, "notes_on_the_results": {"notes": ["The parameters are for atoms at rest. Velocities are for the γ ray of 77.3 keV. The splitting has the sign of eQVzz, for the ground level's tabulated quadrupole moment Q of +547 mb (Stone, IAEA, INDC(NDS)-0833, 2021). A site's number counts its element's sites in the structure's order.", "At Au1 the isomer shift comes out as +1.91 mm/s.", "At Au2 the isomer shift comes out as +4.24 mm/s.", "By Löwdin's projections in the DFT code, Au1's d orbitals hold 9.73 electrons, and dxy + dx²−y² − (dxz + dyz)/2 − dz² is +0.07, with z along the axis of Vzz; Au2's d orbitals hold 9.66 electrons, and dxy + dx²−y² − (dxz + dyz)/2 − dz² is −0.05, with z along the axis of Vzz. These counts move charge from anions to cations, so they compare only between sites with like neighbours, and to about 0.03 electron. A positive imbalance makes Vzz more positive, but uneven p orbitals, which aren't counted, often outweigh it.", "The isomer shift is against a source in Pt, from the density at the nucleus by a straight line that is fitted to the measured shifts of 12 sites. It misses those by nearly a fifth of their range, so the shift isn't given as a value."]}, "run_times": {"this_property": ["r²SCAN single point with electric field gradients (7 atoms, 4,000 k-points): 64 s on 4 vCPUs (Intel Xeon).", "r²SCAN single point with electric field gradients on a coarser k-mesh as a check (7 atoms, 1,568 k-points): 26 s on 4 vCPUs (Intel Xeon).", "r²SCAN single point (7 atoms, 864 k-points): 27 s on 4 vCPUs (Intel Xeon).", "Together these used 7.8 vCPU-minutes."]}}